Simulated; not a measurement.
{"material": "amorphous Ge₁₆Si₁₁P₆Se₆₇", "nominal_atomic_percent": {"Ge": 16.0, "P": 6.0, "Se": 67.0, "Si": 11.0}, "how_its_cells_were_made": "A learned potential (a NEP) cooled 6 melts of about 100 atoms (starting temperature 1200 K) at 0.7 K/ps, under 0.3 GPa, and another, PET-MAD, annealed them. VASP, in r²SCAN+rVV10 without spin, then relaxed each glass's atoms and volume at 0 K. The melts were cooled under a load, which was chosen to bring six trial glasses near their measured densities. So fast a quench leaves more disorder than a real glass has, and the composition may really crystallise or unmix.", "cell": "Number 1 of 6. One cell's values scatter about the glass's.", "atoms_in_the_cell": {"Ge": 16, "P": 6, "Se": 67, "Si": 11}, "structure": {"method": "A learned potential's quench, last relaxed in r²SCAN+rVV10 by our DFT code.", "cubic_cell_side_angstrom": 14.461, "positions_angstrom": {"Ge": [[8.51, 11.64, 1.57], [13.13, 6.19, 7.9], [9.43, 14.34, 9.1], [12.45, 7.22, 1.6], [0.12, 8.8, 7.81], [2.5, 13.49, 1.82], [12.5, 12.96, 11.02], [12.42, 1.85, 5.75], [9.32, 1.02, 5.63], [7.4, 6.38, 12.42], [0.68, 11.42, 6.43], [8.29, 3.55, 14.33], [3.03, 11.28, 13.99], [8.7, 1.06, 11.79], [9.61, 8.51, 3.04], [0.93, 3.84, 9.53]], "P": [[6.04, 1.38, 7.59], [9.82, 5.93, 12.19], [3.6, 7.73, 3.78], [13.98, 4.34, 3.2], [12.8, 6.74, 13.76], [6.47, 9.64, 3.24]], "Se": [[10.79, 7.72, 13.17], [2.78, 5.04, 8.68], [4.91, 13.92, 8.21], [7.71, 4.95, 4.35], [9.95, 9.32, 9.6], [1.79, 5.79, 0.09], [10.44, 6.35, 2.5], [8.68, 13.64, 7.0], [7.28, 5.68, 0.2], [5.88, 5.31, 10.93], [9.43, 2.15, 9.8], [12.32, 4.17, 4.59], [14.19, 0.19, 3.23], [2.99, 13.4, 11.35], [4.52, 12.6, 0.71], [10.94, 6.64, 6.94], [13.62, 7.68, 9.69], [13.84, 0.23, 12.0], [2.95, 9.17, 0.61], [2.14, 10.02, 7.74], [5.01, 12.21, 6.6], [0.84, 13.74, 6.76], [10.4, 4.04, 13.22], [5.38, 2.18, 9.67], [0.57, 4.31, 11.8], [10.21, 2.86, 6.75], [9.03, 2.46, 1.82], [4.22, 6.05, 5.28], [7.33, 8.74, 12.27], [14.39, 6.52, 2.84], [11.04, 0.47, 4.19], [10.69, 5.46, 10.19], [6.95, 2.11, 13.01], [2.7, 7.57, 11.61], [13.07, 10.45, 7.06], [1.75, 1.66, 9.15], [10.56, 0.72, 13.26], [14.31, 11.53, 10.42], [3.55, 11.12, 11.67], [1.51, 3.45, 3.79], [13.31, 3.88, 8.37], [4.45, 2.6, 6.41], [5.03, 6.98, 2.14], [0.26, 6.92, 6.35], [4.39, 4.17, 12.37], [2.32, 1.27, 0.63], [11.46, 9.74, 3.83], [13.99, 8.7, 13.43], [4.56, 9.73, 4.45], [5.22, 3.33, 2.49], [0.77, 12.04, 14.05], [11.24, 11.62, 12.52], [12.64, 9.59, 1.79], [11.58, 13.38, 8.9], [7.16, 1.12, 4.58], [7.99, 13.49, 10.81], [8.74, 9.34, 1.0], [10.62, 12.7, 1.59], [13.62, 3.18, 1.29], [6.82, 10.85, 7.24], [3.41, 14.43, 4.04], [1.1, 11.38, 4.1], [6.16, 10.39, 9.5], [7.91, 8.5, 4.68], [7.8, 12.54, 13.93], [7.58, 6.92, 8.78], [7.12, 11.85, 3.49]], "Si": [[1.71, 7.89, 13.67], [0.86, 1.88, 2.17], [10.04, 13.04, 13.87], [7.73, 8.87, 10.0], [9.86, 7.16, 8.86], [3.56, 2.89, 8.48], [5.58, 5.31, 3.61], [1.39, 13.63, 4.52], [2.47, 5.44, 12.39], [7.33, 2.96, 3.28], [0.83, 12.92, 11.94]]}}, "density": {"method": "The volume that VASP's r²SCAN+rVV10 gave after the learned potential's quench.", "known_error": "It was about 4% under the measured density in 32 chalcogenide glasses and films.", "g_per_cm3": 3.82}, "thermal_conductivity": {"method": "Calculated by the harmonic theory of Allen and Feldman, in r²SCAN+rVV10 without spin, by our plane-wave PAW DFT code. That relaxed the cell's atoms again at its volume, to 0.003 eV/Å, and found its force constants by perturbation theory, at 300 eV and Γ. They were interpolated to 4×4×4 wavevectors, with the long-ranged forces of the Born charges. A mode's diffusivity sums its couplings to the others by the heat flux, and we gave that sum's delta function a Gaussian's standard deviation of 0.45 meV, which is four spacings of the lower half of the modes. The modes have Bose–Einstein statistics, and the structure is frozen at every temperature. Anharmonicity, the long free paths of sound waves, any electrons' heat and a film's interfaces are left out.", "known_error": "It usually reads low, and it failed its check on changes. For about 35 chalcogenide glasses and films at room temperature, it gave a median of about 0.75 of the measured value, and 0.6 to 1.15 for eight in ten. Most bulk selenides read about 0.7, as did Ge₂Sb₂Te₅, the best-measured film, while one laboratory's films and two Te-rich glasses mostly read high. It followed the changes among bulk Ge–Ga–Se glasses, but among like tellurides it did worse than assuming none. Other temperatures are unchecked, and many such glasses soften or crystallise below 600 K.", "at_300_k_w_per_m_k": 0.126, "along_x_y_and_z_at_300_k_w_per_m_k": [0.114, 0.136, 0.127], "by_temperature_w_per_m_k": {"100 K": 0.113, "150 K": 0.12, "200 K": 0.123, "250 K": 0.125, "300 K": 0.126, "400 K": 0.127, "500 K": 0.127, "600 K": 0.128}}, "dielectric_response": {"method": "Perturbation theory in r²SCAN+rVV10 by our DFT code, on one shifted k-point, with the ions' part from the harmonic modes at Γ. One soft mode can dominate that part in a cell.", "known_error": "These weren't checked against measurements, and defect levels in a quenched cell's gap can inflate them. In 99 chalcogenide cells the electronic constant was a median 6% above that of a method in VASP, and the static one 9%.", "electronic_dielectric_constant": 5.75, "static_dielectric_constant": 7.44, "mean_born_charges_e": {"Ge": 2.17, "P": 1.35, "Se": -1.01, "Si": 2.23}}, "run_times": ["r²SCAN+rVV10 relaxation, perturbation theory with a field and Allen–Feldman sums in our DFT code (100 atoms): 744 s on 16 vCPUs (AMD EPYC)."]}